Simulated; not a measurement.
{"molecule": "SiMe3", "what": "The cross section and rate for the ionisation of trimethylsilyl radical by electrons, with its polarisability, in the gas", "formula": "C3H9Si", "ligands": {"Me": "methyl"}, "about": "Each species is calculated as one molecule in vacuum, in its lowest form found. Molecules are chosen to fill series, and some have never been made.", "series": ["The ions of MMe3, in the gas", "The ions of SiMe2X, in the gas", "The ions of SiX3, in the gas", "The ions of SiH₃₋ₙMeₙ, in the gas", "The ions of SiMeₙ, in the gas", "The ions of SiMe₃₋ₙEtₙ, in the gas", "The ions of SiMe₃₋ₙ(iPr)ₙ, in the gas", "The ions of SiMe₃₋ₙ(CF3)ₙ, in the gas", "The ions of SiMe₃₋ₙ(vinyl)ₙ, in the gas", "The ions of SiMe₃₋ₙ(SiH3)ₙ, in the gas", "The ions of SiMe₃₋ₙFₙ, in the gas", "The ions of SiMe₃₋ₙClₙ, in the gas", "The ions of SiMe₃₋ₙBrₙ, in the gas", "The ions of SiMe₃₋ₙIₙ, in the gas", "The ions of SiMe₃₋ₙ(NCO)ₙ, in the gas", "The ions of SiMe₃₋ₙ(NH2)ₙ, in the gas", "The ions of SiMe₃₋ₙ(NMe2)ₙ, in the gas", "The ions of SiMe₃₋ₙ(OH)ₙ, in the gas", "The ions of SiMe₃₋ₙ(OMe)ₙ, in the gas", "The ions of SiMe₃₋ₙ(OEt)ₙ, in the gas", "The ions of SiMe₃₋ₙ(OtBu)ₙ, in the gas", "The ions of SiMe₃₋ₙ(SH)ₙ, in the gas"], "method": {"structure": "The lowest form found of the neutral, a doublet, from starts that the learned potential OrbMol-v2 proposed. It was relaxed in ωB97X-D3(BJ), in PySCF.", "cross_section": "The binary-encounter-Bethe (BEB) model of Kim and Rudd (Phys. Rev. A 50, 3954), a formula with no fitted constant, on the binding and kinetic energies of Hartree–Fock orbitals from PySCF 2.15.1. Those are in def2-TZVP. The level with the largest share (96%) of the orbital that ωB97X-D3(BJ)'s ion lacks is moved to ωB97M-V's vertical ionisation energy, as is any that lies above that, and the others keep Hartree–Fock's energies, which are often too deep. The rates depend strongly on those levels, so they're rougher than the peak. It's the total over all the ions that a collision gives, but leaves out excitation followed by autoionisation. Orbitals of like energies are listed together. Atoms beyond Ne have that basis uncontracted, and SBKJC core potentials, after Huo and Kim (Chem. Phys. Lett. 319, 576). Ionisation from those cores is left out.", "on_G₀W₀'s_levels": "The same sum, on ωB97X-D3(BJ)'s orbitals in that basis, with their binding energies from PySCF's G₀W₀ (density-fitted, by analytic continuation), and with no level moved. Each estimates a band of the photoelectron spectrum, without spin–orbit coupling, though beyond about 20 eV a real band often breaks up into satellites. Levels that DFT puts deeper than 40 eV only keep DFT's energies, and are marked so. A level's make-up is Löwdin's, in the free atoms' orbitals. Each spin has levels of its own, which only roughly stand for the ion's multiplets.", "dipole_and_polarisability": "ωB97M-V without its VV10 term, in PySCF, with all electrons in x2c-TZVPPall and diffuse functions. The polarisability is the electronic part alone, from the dipole in small static fields."}, "checks_against_measurements": ["On 13 measured peak cross sections of main-group molecules (etchants, CO2 and halides of Si, Ga, Ge and Sn), BEB on Hartree–Fock's levels is off by a mean of 1.54 Å² (20.6%), and it misses the limits that were set beforehand (20% in values, 50% in their differences, and 85% of those with the right sign). Its mean signed error is -9.8%, and its largest is 3.71 Å². Its differences between related molecules are 38% off, and 10 of the 11 that are clearly not zero have the right sign. On those 13, BEB on G₀W₀'s levels is off by 22.7%, and misses the limits too. On 7 more (alcohols, oxides of nitrogen and C2H2), which are too few to judge, the two are off by 12.5% and 20.6%, or 16.1% and 19.5% with a rough value for SiMe4.", "The rates, and the cross sections away from the peak, aren't checked.", "On 240 measured photoelectron bands up to 20 eV, of 50 small closed-shell molecules with no metal (matched in order), G₀W₀ is off by a mean of 0.24 eV (1.6%) and at most 1.0 eV, which passes the limit of 3% that was set beforehand. On 58 measured first bands of closed shells, many with heavy atoms, G₀W₀ is off by a mean of 0.15 eV (1.3%) and at most 0.5 eV, which passes the limit of 3% that was set beforehand. Radicals' aren't checked.", "On 16 measured polarisabilities (of hydrides, halides, three metallocenes and OsO4), ωB97M-V is off by a mean of 0.31 Å³ (3.6%), which passes the limit of 6% that was set beforehand, as do its trends. It had no case like this one, so this counts as unchecked."], "vertical_ionisation_energy_eV": {"ωB97M-V": 7.11, "PBE0-D3(BJ)": 7.3, "r²SCAN-D4": 7.34, "B2GP-PLYP-D3(BJ)": 7.23, "CCSD(T)": 7.3}, "Hartree–Fock_orbitals_[binding_eV,kinetic_eV,electrons]": [[8.1, 17.7, 1, "moved to the ionisation energy"], [11.7, 28.2, 4], [14.5, 26.2, 4], [14.7, 25.6, 2], [15.2, 23.9, 5], [15.6, 22.6, 1], [16.2, 20.3, 1], [17.2, 18.7, 1], [25.0, 33.0, 4], [26.2, 28.5, 2], [304.8, 435.9, 6]], "BEB_cross_section_Å²": {"8 eV": 0.191, "10 eV": 0.61, "12 eV": 1.01, "15 eV": 2.04, "20 eV": 5.01, "30 eV": 9.03, "50 eV": 12.1, "70 eV": 12.5, "100 eV": 11.9, "200 eV": 9.16, "500 eV": 5.23, "1000 eV": 3.13}, "its_peak": {"eV": 68, "Å²": 12.5}, "BEB_rate_coefficient_for_Maxwellian_electrons_m³_per_s": {"kT = 2 eV": {"value": 7e-16, "with_the_methods'_highest_and_lowest_ionisation_energies": [6.1e-16, 7e-16]}, "kT = 3 eV": {"value": 3.8e-15, "with_the_methods'_highest_and_lowest_ionisation_energies": [3.5e-15, 3.8e-15]}, "kT = 5 eV": {"value": 2e-14, "with_the_methods'_highest_and_lowest_ionisation_energies": [1.9e-14, 2e-14]}, "kT = 10 eV": {"value": 9.3e-14, "with_the_methods'_highest_and_lowest_ionisation_energies": [9.1e-14, 9.3e-14]}}, "on_G₀W₀'s_levels": {"G₀W₀_levels_[binding_eV,kinetic_eV,electrons,make-up]": [[7.6, 18.0, 1, "65% Si 3p"], [11.1, 28.9, 4, "69% C 2p"], [13.8, 26.8, 4, "59% C 2p, 38% H 1s"], [14.0, 26.2, 2, "59% C 2p, 38% H 1s"], [14.5, 23.9, 6, "59% C 2p, 34% H 1s"], [15.2, 20.3, 1, "59% C 2p, 25% Si 3s"], [15.7, 19.4, 1, "54% C 2p, 30% Si 3s"], [22.1, 33.9, 4, "52% C 2s, 37% H 1s"], [22.9, 28.7, 2, "50% C 2s, 34% H 1s"], [279.0, 435.5, 6, "99% C 1s", "DFT's"]], "BEB_cross_section_Å²": {"8 eV": 0.0774, "10 eV": 0.443, "12 eV": 0.963, "15 eV": 2.31, "20 eV": 5.65, "30 eV": 10.1, "50 eV": 13.2, "70 eV": 13.6, "100 eV": 12.9, "200 eV": 9.85, "500 eV": 5.6, "1000 eV": 3.35}, "its_peak": {"eV": 66, "Å²": 13.6}, "BEB_rate_coefficient_for_Maxwellian_electrons_m³_per_s": {"kT = 2 eV": 6e-16, "kT = 3 eV": 3.8e-15, "kT = 5 eV": 2.1e-14, "kT = 10 eV": 1e-13}, "agreement": "Its first level, at 7.57 eV, is 6% above ωB97M-V's vertical ionisation energy. Its peak is 9% above that on Hartree–Fock's levels, and its rate at kT = 3 eV is 1% below theirs."}, "in_ωB97M-V": {"dipole_moment_D": 0.64, "mean_polarisability_Å³": 10.8}, "atoms_in_ωB97X-D3(BJ)_Å": "Si 0.000 0.000 0.000; C 0.049 0.163 1.872; H -0.575 -0.602 2.359; H 1.076 0.062 2.258; H -0.331 1.155 2.176; C 1.084 1.318 -0.789; H 0.716 2.323 -0.517; H 1.075 1.241 -1.888; H 2.128 1.236 -0.450; C -1.769 0.170 -0.614; H -2.424 -0.595 -0.169; H -2.170 1.162 -0.340; H -1.826 0.073 -1.709", "run_times": ["ωB97X-D3(BJ) relaxations of a neutral species, with its vibrations, and its single points in four functionals and with spin–orbit coupling, and its ions at that structure, its Hartree–Fock orbitals and its dipole in small fields, in PySCF (13 atoms): 498 s on 4 vCPUs (AMD EPYC).", "ωB97X-D3(BJ) single points of a neutral and its cation, with the neutral's Hartree–Fock orbitals and G0W0 levels, in PySCF (13 atoms): 37 s on 4 vCPUs (AMD EPYC)."]}